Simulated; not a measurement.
{"material": "amorphous Sb₃₆Ge₂₄Te₄₀", "family": "selector and phase-change alloys", "design": {"base": "Ge", "second": "Te", "second_percent": 40, "third": "Sb", "third_percent": 36, "fourth": null, "fourth_percent": 0}, "nominal_atomic_percent": {"Ge": 24.0, "Sb": 36.0, "Te": 40.0}, "method": "One cell of this glass, which learned potentials quenched from the melt and DFT then relaxed. One cell's values scatter about the glass's. The melts were cooled under a load, which was chosen to bring six trial glasses near their measured densities. So fast a quench leaves more disorder than a real glass has, and the composition may really crystallise or unmix. VASP then calculated the cells in r²SCAN+rVV10 at one k-point, without spin. A cell counts as relaxed if no force is over 0.15 eV/Å. A learned potential proposes how the ions follow a strain or a field, and directions in which it slides are pinned. That can leave one cell's modulus a fifth too high. The moduli are Voigt's averages, an upper bound. Neighbours are counted within 0.4 Å of the sum of their covalent radii but not across four-membered rings, and their means are over the atoms. The mean bond length averages each kind of bond's median. The formation energy is from the elements' crystals and molecules, whose runs had their own cutoff and k-meshes, with no correction. The electrons' responses are plain r²SCAN's. The spectrum is of independent electrons on a finer mesh, with the empty bands raised by HSE06's shift. Tauc's line is fitted where α is 100,000 to 400,000 per cm. The index is at 1550 nm, from that spectrum alone. The index leaves out the defects' absorption, below the Tauc gap or under 0.25 eV in r²SCAN. A nearly gapless cell's index can be a fifth from the others'.", "check_against_measurements": {"summary": "Against measurements on chalcogenide films and glasses, this method's mean error, and its root-mean-square error in a change, were: density 3% low and 4% (32 cases, and 1 with no value); Young's modulus 14% low and 20% (32 cases); index 7% high and 11% (18 cases); dielectric constant κ 4% high and 24% (8 cases, and 2 with no value); Tauc gap 22% low and 29% (27 cases). Over amorphous materials of all sorts, they were 1% high and 2% for 50 bond lengths, and 1% high and 13% for 53 coordination numbers. Between like materials the Tauc gap did no better than predicting no change. There were too few cases to judge dielectric constant κ. No formation energy or thermal conductivity was compared.", "properties": {"density": {"bar": "met", "least_change_taken_as_resolved": "10%"}, "Young's modulus": {"bar": "missed, with an error in a change of 20%, against a bar of 13% and 44% for predicting no change", "least_change_taken_as_resolved": "22%"}, "refractive index": {"bar": "missed, with an error in a change of 11%, against a bar of 3.5% and 22% for predicting no change", "least_change_taken_as_resolved": "13%"}, "mean bond length": {"bar": "missed, with an error in a change of 2.7% among films, against a bar of 2% and 22% for predicting no change", "least_change_taken_as_resolved": "4%"}, "mean coordination number": {"bar": "missed, with an error in a change of 13% (15% among films), against a bar of 10% and 69% for predicting no change", "least_change_taken_as_resolved": "17%"}}, "failed": {"Tauc gap, between like materials": "an error in a change of 29%, against a bar of 9% and 24% for predicting no change"}}, "atoms_in_the_cell": {"Ge": 24, "Sb": 36, "Te": 40}, "density_g_per_cm3": 5.689, "youngs_modulus_gpa": 25.237, "mean_coordination": 2.86, "mean_bond_length_angstrom": 2.78, "formation_energy_ev_per_atom": 0.069, "bulk_modulus_gpa": 21.331, "shear_modulus_gpa": 9.685, "failures": [], "structure_from_the_learned_potential": {"cubic_cell_side_angstrom": 14.67, "positions_angstrom": {"Ge": [[11.106, 7.117, 7.181], [10.357, 8.731, 5.353], [11.151, 0.266, 7.518], [10.488, 6.454, 13.866], [9.316, 0.359, 11.622], [12.55, 0.933, 12.857], [14.004, 13.427, 1.262], [5.098, 0.864, 5.819], [11.386, 0.05, 5.017], [12.61, 9.223, 2.04], [11.234, 1.4, 2.9], [6.17, 6.881, 5.9], [4.705, 10.435, 3.931], [2.676, 14.418, 3.187], [13.355, 8.217, 9.466], [13.839, 0.42, 4.708], [11.731, 10.571, 4.233], [4.92, 3.683, 8.684], [6.922, 5.746, 12.005], [0.451, 13.43, 3.466], [2.461, 9.267, 9.332], [3.339, 4.116, 13.966], [13.569, 7.122, 5.243], [7.333, 11.231, 0.112]], "Sb": [[6.958, 2.157, 14.114], [11.35, 4.292, 0.539], [7.772, 12.561, 6.273], [9.237, 2.697, 1.692], [3.247, 2.104, 4.347], [4.19, 8.392, 14.585], [5.302, 6.717, 2.078], [4.756, 13.278, 4.408], [7.63, 8.98, 8.668], [13.586, 14.394, 8.606], [3.957, 10.33, 7.185], [3.317, 14.642, 0.612], [8.705, 7.909, 0.588], [4.285, 6.234, 12.656], [9.615, 9.115, 11.196], [4.479, 12.161, 14.44], [0.897, 11.511, 9.062], [7.729, 1.3, 5.431], [14.035, 3.816, 7.313], [9.874, 6.219, 11.215], [1.551, 6.608, 11.759], [7.823, 2.604, 7.974], [5.344, 2.397, 2.318], [11.721, 10.329, 13.077], [2.246, 11.342, 12.762], [0.941, 11.11, 4.742], [9.604, 12.971, 8.467], [2.581, 6.123, 6.695], [4.303, 1.761, 13.106], [7.912, 14.098, 13.696], [0.806, 4.14, 13.117], [10.615, 2.743, 8.447], [0.608, 1.218, 6.77], [7.638, 0.16, 9.501], [1.652, 2.29, 11.05], [7.494, 3.733, 3.818]], "Te": [[4.926, 4.427, 5.999], [2.465, 12.86, 6.636], [11.521, 14.257, 0.948], [2.279, 13.296, 10.717], [13.564, 2.006, 10.332], [14.415, 9.84, 11.221], [0.218, 8.431, 3.294], [10.394, 2.618, 12.438], [0.35, 8.117, 7.389], [12.731, 7.776, 13.948], [0.723, 0.048, 14.117], [12.65, 5.868, 10.318], [13.683, 2.365, 2.928], [10.023, 10.584, 0.735], [1.468, 7.68, 14.443], [14.059, 10.963, 0.449], [3.312, 4.714, 1.85], [11.446, 13.482, 11.497], [2.898, 10.769, 2.034], [13.208, 11.395, 6.279], [6.964, 9.999, 2.554], [7.224, 9.041, 13.049], [5.769, 13.406, 12.076], [7.866, 9.653, 5.848], [5.926, 11.767, 8.558], [6.617, 3.122, 11.363], [3.832, 7.753, 4.451], [8.666, 6.33, 7.952], [11.233, 9.509, 8.674], [11.922, 5.775, 2.902], [6.544, 14.288, 2.414], [2.195, 4.483, 9.163], [0.584, 4.917, 4.967], [10.015, 12.628, 4.127], [7.165, 5.297, 14.657], [4.363, 1.042, 8.312], [5.137, 7.561, 8.354], [11.452, 3.78, 5.985], [4.11, 9.776, 11.388], [9.497, 6.968, 3.539]]}}, "structure_relaxed_by_dft": {"cubic_cell_side_angstrom": 14.855, "positions_angstrom": {"Ge": [[11.35, 7.355, 7.279], [10.686, 9.033, 5.464], [11.312, 0.243, 7.566], [10.49, 6.713, 14.302], [9.524, 0.351, 11.49], [12.694, 0.994, 12.919], [14.212, 13.745, 1.317], [5.235, 0.921, 5.782], [11.608, 0.269, 5.058], [12.677, 9.644, 2.184], [11.424, 1.554, 2.848], [6.859, 6.83, 6.185], [4.881, 10.671, 4.038], [2.767, 14.812, 3.148], [13.438, 8.345, 9.867], [14.063, 0.68, 4.761], [12.068, 10.936, 4.435], [5.026, 3.563, 8.916], [6.958, 5.684, 12.161], [0.498, 13.908, 3.49], [2.181, 9.876, 9.109], [3.303, 3.795, 14.165], [13.648, 6.964, 5.01], [7.409, 11.47, 0.091]], "Sb": [[7.148, 1.822, 14.129], [11.513, 4.522, 0.606], [8.068, 12.775, 6.04], [9.394, 2.816, 1.589], [3.505, 2.328, 4.259], [4.295, 8.067, 0.115], [4.84, 6.121, 2.259], [4.739, 13.505, 4.38], [7.7, 9.413, 8.7], [13.809, 14.689, 8.606], [3.915, 10.295, 7.044], [3.301, 14.657, 0.528], [8.49, 8.001, 0.727], [4.295, 5.994, 12.962], [9.648, 9.367, 11.501], [4.486, 12.133, 14.527], [0.274, 11.662, 9.63], [7.925, 1.229, 5.386], [14.423, 3.87, 7.521], [10.011, 6.466, 11.648], [1.606, 6.583, 12.041], [8.009, 2.537, 7.912], [5.613, 2.481, 2.292], [11.673, 10.539, 13.405], [2.226, 11.13, 12.97], [0.878, 11.492, 4.595], [9.707, 13.095, 8.399], [3.011, 6.312, 6.485], [4.447, 1.474, 13.214], [8.116, 14.009, 13.422], [0.804, 3.989, 13.222], [10.72, 2.61, 8.664], [0.736, 1.303, 6.82], [7.738, 0.103, 9.443], [1.671, 2.347, 11.011], [7.738, 3.708, 3.86]], "Te": [[5.236, 4.496, 6.267], [2.528, 12.891, 6.502], [11.727, 14.528, 0.969], [2.117, 13.231, 11.041], [13.752, 2.157, 10.352], [14.369, 9.881, 11.763], [0.016, 8.463, 3.277], [10.443, 2.561, 12.651], [0.574, 7.912, 8.202], [12.75, 8.061, 14.43], [0.701, 0.274, 14.401], [12.727, 6.007, 10.753], [13.837, 2.629, 2.949], [9.966, 10.744, 0.842], [1.5, 7.949, 14.613], [14.31, 11.257, 0.624], [2.568, 4.549, 1.717], [11.718, 13.719, 11.5], [2.992, 10.93, 2.2], [13.513, 11.819, 6.48], [7.104, 10.53, 2.622], [7.263, 9.195, 13.201], [5.738, 13.387, 12.049], [8.129, 9.83, 5.843], [5.829, 11.814, 8.442], [6.672, 3.003, 11.493], [3.557, 7.829, 4.189], [8.86, 6.489, 8.055], [11.463, 9.665, 8.823], [11.863, 5.488, 3.323], [6.538, 14.637, 2.264], [2.456, 4.535, 9.385], [0.776, 4.974, 5.129], [10.285, 12.951, 4.103], [7.283, 5.272, 14.796], [4.525, 0.928, 8.314], [5.416, 7.735, 8.367], [11.822, 3.681, 6.297], [3.69, 9.4, 11.23], [9.725, 7.335, 3.581]]}}, "run_times": ["melt and quench on a learned NEP in LAMMPS, and an anneal on PET-MAD-S 1.6, 6 runs (100 atoms): 1,384 to 1,817 s each on 4 vCPUs (AMD EPYC).", "r²SCAN+rVV10 relaxation in VASP, 6 runs (100 atoms): 743 to 1,657 s each on 16 vCPUs (AMD EPYC, Intel Xeon).", "r²SCAN response to a field in VASP, with no result, 3 runs: 110 to 3,873 s each on 16 vCPUs (AMD EPYC, Intel Xeon).", "r²SCAN+rVV10 elastic constants in VASP, 6 runs (100 atoms): 974 to 1,544 s each on 16 vCPUs (AMD EPYC, Intel Xeon).", "HSE06 levels in VASP, 4 runs (100 atoms): 202 to 241 s each on 16 vCPUs (AMD EPYC).", "r²SCAN optical spectrum in VASP, 4 runs (100 atoms): 535 to 973 s each on 16 vCPUs (AMD EPYC).", "r²SCAN response to a field in VASP (100 atoms): 7,754 s on 16 vCPUs (AMD EPYC).", "r²SCAN+rVV10 force constants in VASP (100 atoms): 814 s on 16 vCPUs (AMD EPYC)."]}